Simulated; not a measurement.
{"formula": "V5Mo4Co", "space_group": "P4/mmm", "property": "relaxed structure and formation energy", "method": {"name": "r²SCAN", "program": "dft", "known_error": "On magnetic metals in our tests, it missed measured formation enthalpies by 0.08 eV per atom and volumes by 2% on average. Its competing phases and elements may have used any of our builds. Put on one zero, their energies agreed within 0.13 meV per atom in nine of ten, but about one magnetic run in fifty ended in another state."}, "notes": ["A learned potential took the relaxation's first steps, and DFT finished it. No distortion of lower symmetry was looked for, except any that an order of spins or orbitals brings, so the crystal may be unstable against one.", "The hull is built from a list of measured and predicted phases of these elements, in the same method. Most of those were relaxed by a learned potential and then loosely by DFT, which in a few left the potential's cell as it was.", "In our tests the cohesive energies of 22 transition metals missed by 0.4 eV per atom on average, and a compound carries its elements' errors in proportion.", "The states at the Fermi level are averaged over about 0.1 eV.", "A label such as V1 counts that element's sites, in the structure's order.", "The formation energy is relative to bcc V, bcc Mo and ferromagnetic fcc Co (lower in r²SCAN than its usual form).", "Our list of phases has no other structure of this formula, so none was compared.", "r²SCAN puts the magnetic metals Cr, Fe and Co too low in energy beside many of their compounds, so one that has been made can seem unstable, most of all where that element is among its competing phases. In our tests, the formation energies of CoSb, Co₂P, Zr₂Co, HfCo₂, FeGe, FeSi and Cr₃Si lay about 0.1 to 0.2 eV per atom above measured ones, but those of Pt's alloys with Cr or Fe (CrPt₃, FePt, FePt₃ and Fe₃Pt) lay about as far below.", "r²SCAN can give a metal moments that are too large, or that the real one lacks, and can choose the wrong order."], "caution": "Some of these results are doubtful; see the notes after them.", "values": {"formation_energy_eV_per_atom": -0.108, "energy_above_hull_meV_per_atom": 36, "cohesive_energy_eV_per_atom": 5.17, "band_gap_eV": 0.0, "states_at_fermi_level_per_eV_per_atom": 0.77, "unenhanced_sommerfeld_coefficient_mJ_per_K2_per_mol_of_atoms": 1.81, "density_g_per_cm3": 8.35, "volume_Å3_per_atom": 13.87, "magnetic_order": "ferromagnetic", "kind_of_order_is_decided_in_this_method": false, "net_moment_μB_per_formula_unit": 1.43, "dimensions_of_bonding": 3, "is_polar": false, "nearest_neighbours_Å": {"V–Co": 2.57, "V–Mo": 2.62}, "neighbours": {"V1": "8 Mo at 2.64 Å and 6 V (4 at 3.04 and 2 at 3.08 Å)", "V2": "8 Mo (4 at 2.64 and 4 at 2.65 Å) and 6 V (1 at 3.02, 4 at 3.04 and 1 at 3.08 Å)", "V3": "4 Co at 2.57 Å, 4 Mo at 2.62 Å and 6 V (1 at 2.81, 1 at 3.02 and 4 at 3.04 Å)", "Mo1": "8 V (4 at 2.64 and 4 at 2.65 Å) and 6 Mo (4 at 3.04, 1 at 3.06 and 1 at 3.08 Å)", "Mo2": "8 V (4 at 2.62 and 4 at 2.64 Å), 1 Co at 2.90 Å and 5 Mo (4 at 3.04 and 1 at 3.08 Å)", "Co": "8 V at 2.57 Å and 2 Mo at 2.90 Å"}, "shortest_distances_of_other_pairs_Å": {"Co–Co": 3.04}, "lowest_mixture_of_other_formulas": [{"formula": "V2Mo3", "space_group": "R-3m", "share_of_atoms": 0.667, "formation_energy_eV_per_atom": -0.137, "structure_is_from": "Alexandria"}, {"formula": "V3Co", "space_group": "Pm-3n", "share_of_atoms": 0.267, "formation_energy_eV_per_atom": -0.16, "structure_is_from": "the Materials Project"}, {"formula": "VCo", "space_group": "Pm-3m", "share_of_atoms": 0.067, "formation_energy_eV_per_atom": -0.155, "structure_is_from": "the Materials Project"}], "energy_above_that_mixture_meV_per_atom": 36}, "structure": {"cell": {"a": 3.04, "c": 15.01}, "sites": [["V", "1a", 0, 0, 0], ["V", "2g", 0, 0, 0.2053], ["V", "2g", 0, 0, 0.4064], ["Mo", "2h", 0.5, 0.5, 0.102], ["Mo", "2h", 0.5, 0.5, 0.307], ["Co", "1d", 0.5, 0.5, 0.5]], "relaxed_in": "r²SCAN", "before_relaxation": {"source": "a calculated one from the Alexandria database", "space_group": "P4/mmm", "cell": {"a": 3.057, "c": 15.074}, "sites": [["V", "1a", 0, 0, 0], ["V", "2g", 0, 0, 0.2055], ["V", "2g", 0, 0, 0.4061], ["Mo", "2h", 0.5, 0.5, 0.1021], ["Mo", "2h", 0.5, 0.5, 0.3076], ["Co", "1d", 0.5, 0.5, 0.5]]}}, "notes_on_the_results": {"notes": ["The magnetic order is undecided, since the lowest states are too close to rank with confidence."]}, "run_times": {"relaxation_and_ground_state": ["The learned potential PET-OMat, first guess at the structure, which DFT may not use (10 atoms): 14 s on 4 vCPUs (AMD EPYC).", "r²SCAN single point, 13 runs (10 atoms): from 13 s (64 k-points, spin-polarised) to 31 s (512 k-points, spin-polarised, light settings) on 4 vCPUs (AMD EPYC), summing to 4.9 min.", "r²SCAN single point, 11 runs (spin-polarised): from 10 s (10 atoms, 676 k-points) to 2.1 min (40 atoms, 256 k-points) on 16 vCPUs (AMD EPYC), summing to 7.6 min.", "r²SCAN relaxation, 2 runs (spin-polarised): 13 s (10 atoms, 288 k-points, 5 steps) and 2.9 min (40 atoms, 256 k-points, 4 steps) on 16 vCPUs (AMD EPYC).", "r²SCAN single point with band energies (10 atoms, 1,024 k-points, bands at 162 k-points, spin-polarised): 18 s on 16 vCPUs (AMD EPYC).", "Together these used 3.3 vCPU-hours."]}}